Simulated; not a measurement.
{"formula": "TeSe", "space_group": "Cmcm", "property": "orbital make-up of the electronic states", "method": {"name": "r²SCAN+rVV10, with Löwdin's projections of the states", "program": "our DFT code", "known_error": "In our tests on 61 crystals, our DFT code and VASP agreed within 0.05 eV on a centre and 1 point on a share nine times in ten, but another choice of orbitals often changes a share by 10 to 60% of itself, and typically moves a centre by 0.1 eV, or by 0.3 for an early metal's d and 0.7 for a metal's p."}, "notes": ["Our DFT code projects the states on free atoms' orbitals, made orthogonal by Löwdin's method, and our own script averages over energy, so counts and shares are approximate.", "A shell's centre is the mean energy of the middle 80% of its filled states, over all its element's atoms, and its marks are the means around their 10% and 90% points. Its count includes its share of the bonds, so a formally empty shell has one too.", "Energies are from the Fermi level, and states are counted down to −17 eV. A shell may have gaps between its marks, so its centre is a mean and needn't be a level. Weight in a distant band can pull a mark far out, and the centre too.", "Densities of states are of both spins, and are converged to about 5%, except beside narrow peaks and in dips. Those at the Fermi level are averaged over about 0.1 eV, so beside a steep edge they take in its tail.", "The rest of the states lies in shells that aren't named, such as most elements' outer s, or in no orbital, as between the atoms.", "These states are calculated without spin–orbit coupling, which would split Se 4p and Te 5p."], "caution": "The crystal's structure or ground state is in some doubt; see the notes after the results.", "structure": {"cell": {"a": 5.816, "b": 8.295, "c": 4.446}, "sites": [["Te", "4c", 0, 0.1275, 0.25], ["Se", "4c", 0, 0.6289, 0.25]], "relaxed_in": "r²SCAN+rVV10", "starting_structure": "a calculated one from the Alexandria database"}, "values": {"filled_shells": {"Te 5s": {"electrons_per_atom": 1.9, "centre_eV": -11.63, "lower_mark_eV": -14.1, "upper_mark_eV": -6.2}, "Te 5p": {"electrons_per_atom": 3.8, "centre_eV": -3.7, "lower_mark_eV": -7.9, "upper_mark_eV": -0.8}, "Se 4p": {"electrons_per_atom": 4.3, "centre_eV": -3.31, "lower_mark_eV": -6.6, "upper_mark_eV": -0.7}}, "states_at_the_fermi_level_per_eV_per_atom": 0.52, "mean_states_per_eV_per_atom_in_ranges_from_the_fermi_level": {"−1.5 to 0 eV": 0.56, "−0.3 to 0 eV": 0.61, "0 to 0.3 eV": 0.48, "0 to 1.5 eV": 0.49}, "shares_at_the_fermi_level_percent": {"Se 4p": 55, "Te 5p": 37, "Te 5s": 4, "the rest": 4}, "states_at_the_fermi_level_per_eV_per_atom_of_its_element": {"Te 5s": 0.039, "Te 5p": 0.39, "Se 4p": 0.57}}, "ground_state": {"method": "r²SCAN+rVV10", "program": "our DFT code", "energy_above_hull_meV_per_atom": 125, "magnetic_order": "none"}, "notes_on_the_results": {"notes": ["Within 1.5 eV of the Fermi level the density of states, per eV and atom and averaged over about 0.1 eV, is highest (0.65) at −0.30 eV. Within 1.5 eV of the Fermi level it is lowest (0.45) at +0.40 eV.", "The remaining notes are on the crystal's structure and ground state.", "Another structure of this formula, one from the Materials Project in space group P1, whose strongest bonds, judged by their lengths, form chains, lies 123 meV per atom below the crystal."]}, "run_times": {"this_property": ["Our DFT code, r²SCAN+rVV10 single point with density of states (4 atoms, 8×8×8 k-mesh, 2,940-point k-mesh for the density of states): 9 s on 16 vCPUs (AMD EPYC)."]}}